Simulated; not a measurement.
{"formula": "Pb2Zr3Se8", "space_group": "C2/m", "property": "Bader charges", "method": {"name": "r²SCAN+rVV10, with Bader's analysis of the density", "program": "our DFT code", "known_error": "In our tests on over 100 crystals, our DFT code's and VASP's mean charges of an element differed by 0.01 e in the median, and by about 0.3 e at most, in perchlorates, where our DFT code's match a calculation with all the electrons."}, "notes": ["Sites are numbered by element in the order of the structure's list, and are given only where an element's atoms differ by 0.05 e or more.", "A Bader charge is not an oxidation state: in a salt it's usually smaller, and in an alloy it also counts how the atoms share the space.", "Our own script averages the atoms' charges, and gives any maximum of the density on a bond between two like atoms of a non-metal or metalloid to those atoms.", "The values leave out spin–orbit coupling."], "caution": "The crystal's structure or ground state is in some doubt; see the notes after the results.", "values": {"mean_charges_e": {"Pb": 1.06, "Zr": 2.05, "Se": -1.03}, "charges_of_unlike_sites_e": {"Se1": -1.1, "Se2": -0.99, "Se3": -1.02}, "mean_basin_volumes_Å3": {"Pb": 27.0, "Zr": 13.5, "Se": 34.3}}, "structure": {"cell": {"a": 14.657, "b": 7.749, "c": 6.803, "beta": 107.38}, "sites": [["Pb", "4i", 0.2573, 0, 0.8347], ["Zr", "2a", 0, 0, 0], ["Zr", "4h", 0, 0.2612, 0.5], ["Se", "4i", 0.107, 0, 0.3964], ["Se", "4i", 0.3834, 0, 0.551], ["Se", "8j", 0.1083, 0.2419, 0.8989]], "relaxed_in": "r²SCAN+rVV10", "starting_structure": "a calculated one from the Alexandria database"}, "ground_state": {"method": "r²SCAN+rVV10", "program": "our DFT code", "energy_above_hull_meV_per_atom": 63, "magnetic_order": "none"}, "notes_on_the_results": {"notes": ["The remaining notes are on the crystal's structure and ground state.", "Spin–orbit coupling narrows the gap in r²SCAN+rVV10 little, if at all. In our tests on such compounds of Pb, Bi or Po, that gap was typically 20 to 30% narrower than HSE06's, which may itself be too wide."]}, "run_times": {"this_property": ["Our DFT code, r²SCAN+rVV10 single point with Bader charges (13 atoms, 120 k-points): 25 s on 16 vCPUs (Intel Xeon)."]}}